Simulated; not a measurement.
{"subject": "Diffusion of one F adatom on bare InP(110)", "series": ["Adatoms on bare InP(110), in which the adatom changes", "F adatoms on bare faces of compounds and semiconductors, in which the substrate changes"], "substrate": "The cell has In₃₀P₃₀ and one adatom, in 12.49 × 11.77 Å at 90°, and is 24.3 Å high. The slab was cut from the bulk crystal, with 5 atomic layers and a bare, relaxed back. The lowest 2 are held. Its lattice constants are r²SCAN+rVV10's. The clean slab was relaxed in each semilocal method, also from one random shake, which found nothing lower by over 0.02 eV.", "method": {"r²SCAN+rVV10": "Plane-wave PAW in the DFT code, with a cutoff of 570 eV (the middle of a smooth one), 2 × 2 k-points shifted off Γ, Gaussian smearing of 0.01 eV extrapolated to zero, and a dipole correction. Spin is collinear, with a free moment. Each site and saddle is converged to 0.03 eV/Å on DFT's own forces, and each saddle's DFT curvature along its path is negative or nearly zero, unless a doubt says otherwise. Forces had an SCF tolerance of 1e-6 eV an atom, which is looser than the default. Each energy had the default, and the program's search for lower electronic states.", "rev-vdW-DF2": "Converged in the same way in the same cell, with a cutoff of 510 eV. r²SCAN+rVV10's points didn't give its barriers, so it had a search of its own, from those paths.", "PBEsol": "Converged in the same way in the same cell, with a cutoff of 510 eV. r²SCAN+rVV10's points didn't give its barriers, so it had a search of its own, from those paths.", "HSE06+D3(BJ)": "Single points on r²SCAN+rVV10's structures, at 510 eV, with the search for lower electronic states. D3 has its published weights, under which its coefficients can jump along a path, so the barriers are HSE06's without it. Only each route's highest saddle was repeated.", "search": "The learned potential PET-MAD-S v1.6.0, corrected to this case's 112 r²SCAN+rVV10 points, proposed the structures. From 17 unlike places it found 6 sites and traced 19 paths between sites. Exchange with the surface's atoms isn't covered. Every energy here is DFT's, but which sites a saddle joins, and the stability of each point in other directions, rest on that corrected potential. Further rounds let routes stop at minima beneath the surface that lie above the lowest site, but DFT converged no lower route.", "left_out": "The energies have no zero-point or thermal part, and no spin–orbit coupling. The cell is neutral, and the surface has no defects but those named."}, "known_errors": ["Against 87 measured barriers on flat faces, mostly of metals, r²SCAN+rVV10's median error is 26% (0.08 eV), more often too high than too low, which misses our mark of 20%. Between cases that share an adatom or a substrate and differ by over 0.1 eV, it has the right order in 169 of 186 pairs, with a mean error of 47% of the mean difference. The measurements have errors too, and those of different laboratories sometimes differ severalfold. Only 9 of them aren't on metals (Ge(001), Si(001), TiO2(110), graphene), and there the median error is 31% (0.09 eV), or 26% in PBEsol.", "Against 26 measured adsorption energies of metal atoms, nearly all on metals, r²SCAN+rVV10's median error is 26% (0.53 eV; always guessing the measured median gives 15%), and it binds too strongly in 21. That misses our mark of 10%.", "A harder search from other starts, begun on another potential, was made for 19 random cases of this sort (4 slower ones, on the less symmetric faces above all, had not ended, and may do worse). It changed 1 of 18 barriers by over 0.03 eV (+0.12 eV), and 3 more had a value in only one of the searches. Rearranged structures are only met by chance, and it met one over 0.1 eV below the usual search's lowest in 4 of those cases. In one its lowest site was 0.1 eV (3%) lower.", "Thicker or wider slabs of this sort weren't tried with an adatom."], "meanings": "An adsorption energy is from the clean slab and the free atom, and is negative where the atom binds. A barrier for hopping is the highest saddle on the lowest route that was found from the adatom's lowest site to a copy of it, less that site's energy. A structure counts as rearranged, and not as a site, if an atom of the slab has left its place, or if the adatom lies over 2 Å below where it would touch the slab from above (by covalent radii).", "doubts": ["Some of these results are doubtful; see the notes after them."], "energies_eV": {"barrier for hopping, in the easiest direction": {"r²SCAN+rVV10": 0.326, "rev-vdW-DF2": 0.206, "PBEsol": 0.245, "HSE06": 0.572}, "barrier for hopping, in any other direction": {"r²SCAN+rVV10": 1.006, "rev-vdW-DF2": 0.767, "PBEsol": 0.672, "HSE06": 0.966}, "adsorption energy": {"r²SCAN+rVV10": -3.367, "rev-vdW-DF2": -3.504, "PBEsol": -3.565, "HSE06+D3(BJ)": -3.117}}, "agreement_between_methods": ["The barrier for hopping spans 0.366 eV among these 4 methods, or 109% of their mean size.", "The adsorption energy spans 0.448 eV among these 4 methods, or 13% of their mean size.", "They agree on the sign of each energy that more than one of them gives."], "rates_per_second": {"about": "At 25, 100, 250 and 400 °C, for crossing one copy of that saddle from the site that its barrier counts from, by transition-state theory with no tunnelling or recrossing. Every method takes r²SCAN+rVV10's prefactors, which treat the adatom alone, on a held slab, as a quantum harmonic oscillator. The prefactors haven't been checked against measurements, and an error of 0.1 eV in a barrier changes a rate 49-fold at 25 °C and 5.6-fold at 400 °C.", "hopping, in the easiest direction": {"prefactor": "3.6e12, 3.5e12, 3.4e12, 3.3e12 (assumed to be that for hopping in any other direction, so these rates may be tenfold off or more)", "r²SCAN+rVV10": "1.1e7, 1.4e8, 2.4e9, 1.2e10", "rev-vdW-DF2": "1.2e9, 5.8e9, 3.5e10, 9.5e10", "PBEsol": "2.6e8, 1.7e9, 1.5e10, 4.9e10", "HSE06": "7.8e2, 6.6e4, 1.0e7, 1.7e8", "fastest_over_slowest": "1.5e6, 8.8e4, 3.4e3, 5.5e2"}, "hopping, in any other direction": {"prefactor": "3.6e12, 3.5e12, 3.4e12, 3.3e12 (from vibrations of 2.2, 2.5 and 15.2 THz at the site, and 2.3 and 11.3 THz across the saddle)", "r²SCAN+rVV10": "3.6e-5, 9.0e-2, 6.9e2, 9.8e4", "rev-vdW-DF2": "3.9e-1, 1.5e2, 1.4e5, 6.0e6", "PBEsol": "1.6e1, 2.9e3, 1.1e6, 3.1e7", "HSE06": "1.7e-4, 3.1e-1, 1.7e3, 1.9e5", "fastest_over_slowest": "4.4e5, 3.2e4, 1.7e3, 3.2e2"}}, "routes_in_r²SCAN+rVV10": {"barrier for hopping, in the easiest direction": "The route runs along the [1-10] chains. On the corrected potential the route has 2 moves, of 0.2 and 3.9 Å, and advances by (-4.2, 0.0) Å. A move of under 0.3 Å is the surface's own rearrangement, such as a dimer's flip. At its highest saddle it is mostly the surface's atoms that move.", "barrier for hopping, in any other direction": "The route runs across the [1-10] chains. On the corrected potential the route has 5 moves, of 2.0, 3.2, 0.9, 0.3 and 2.0 Å, and advances by (0.0, 5.9) Å."}, "sites_and_saddles_in_r²SCAN+rVV10": {"lowest site": {"nearest_neighbours_A": "1 In at 1.98", "height_over_the_clean_slab's_outermost_atom_A": 1.18, "most_displaced_atom_of_the_slab": "In, by 0.60 Å", "adatom's_Bader_charge_e": -0.75, "adatom's_Hirshfeld_moment_muB": 0.0, "cell's_moment_muB": 1.0, "highest_filled_and_lowest_empty_level_at_the_sampled_k_points_from_the_vacuum_eV": {"r²SCAN+rVV10": [-5.96, -5.23], "HSE06+D3(BJ)": [-6.16, -5.0]}, "atoms_around_the_adatom_A": "F 0.00 0.00 0.00; In -0.18 1.34 -1.45; P 0.08 -0.16 -3.51; P 2.11 2.60 -1.57; P -2.01 -2.92 -1.17; P -2.03 3.00 -1.13; P 2.18 -2.92 -1.15"}, "saddle of the hop in the easiest direction": {"energy_over_the_lowest_site_eV": 0.326, "nearest_neighbours_A": "1 In at 2.24, 1 In at 2.25", "height_over_the_clean_slab's_outermost_atom_A": 0.32, "most_displaced_atom_of_the_slab": "In, by 0.45 Å", "adatom's_Bader_charge_e": -0.79, "adatom's_Hirshfeld_moment_muB": 0.0, "cell's_moment_muB": 1.0, "highest_filled_and_lowest_empty_level_at_the_sampled_k_points_from_the_vacuum_eV": {"r²SCAN+rVV10": [-5.59, -5.47], "HSE06+D3(BJ)": [-5.66, -5.4]}, "adatom's_rough_share_of_the_motion_along_the_path": 0.03, "atoms_around_the_adatom_A": "F 0.00 0.00 0.00; In -1.69 1.24 -0.80; In 1.69 1.24 -0.80; P 0.00 3.03 -0.35; In 0.00 -2.00 -2.50; P 0.00 -3.33 -0.31; P -2.06 -0.49 -2.62; P 2.06 -0.50 -2.62"}, "saddle of the hop in another direction": {"energy_over_the_lowest_site_eV": 1.006, "nearest_neighbours_A": "1 P at 1.78, 1 In at 2.58", "height_over_the_clean_slab's_outermost_atom_A": 1.38, "most_displaced_atom_of_the_slab": "P, by 0.28 Å", "adatom's_Bader_charge_e": -0.78, "adatom's_Hirshfeld_moment_muB": 0.12, "cell's_moment_muB": 1.0, "highest_filled_and_lowest_empty_level_at_the_sampled_k_points_from_the_vacuum_eV": {"r²SCAN+rVV10": [-5.41, -4.8], "HSE06+D3(BJ)": [-5.54, -4.59]}, "adatom's_rough_share_of_the_motion_along_the_path": 0.81, "atoms_around_the_adatom_A": "F 0.00 0.00 0.00; P -0.56 1.26 -1.13; In 1.54 0.15 -2.06; In -2.67 0.16 -2.01; P 3.59 1.41 -1.37; P 1.47 -1.77 -3.69"}, "other site 1": {"energy_over_the_lowest_site_eV": 0.168, "nearest_neighbours_A": "1 In at 2.20, 1 In at 2.29", "height_over_the_clean_slab's_outermost_atom_A": 0.35, "most_displaced_atom_of_the_slab": "In, by 0.64 Å", "adatom's_Bader_charge_e": -0.79, "adatom's_Hirshfeld_moment_muB": 0.0, "cell's_moment_muB": 1.0, "highest_filled_and_lowest_empty_level_at_the_sampled_k_points_from_the_vacuum_eV": {"r²SCAN+rVV10": [-5.64, -4.89]}, "atoms_around_the_adatom_A": "F 0.00 0.00 0.00; In 1.66 1.19 -0.82; In -1.70 1.30 -0.80; P 0.09 3.04 -0.37; In 0.12 -1.98 -2.53; P -1.92 -0.46 -2.64; P 0.15 -3.31 -0.33; P 2.21 -0.49 -2.64"}}, "in_the_other_searches": {"rev-vdW-DF2": {"lowest site": {"nearest_neighbours_A": "1 In at 2.00", "size_of_the_adatom's_moment_muB": 0.0}, "saddle of the easiest hop": {"nearest_neighbours_A": "1 In at 2.08", "size_of_the_adatom's_moment_muB": 0.0}}, "PBEsol": {"lowest site": {"nearest_neighbours_A": "1 In at 1.98", "size_of_the_adatom's_moment_muB": 0.0}, "saddle of the easiest hop": {"nearest_neighbours_A": "2 In at 2.26", "size_of_the_adatom's_moment_muB": 0.0}}}, "clean_surface": {"band_edges_on_a_Γ_centred_2x2_mesh_from_the_vacuum_eV": {"r²SCAN+rVV10": [-5.41, -4.07], "HSE06+D3(BJ)": [-5.6, -3.91]}, "the_same_at_the_k_points_of_the_adatom's_runs,_which_can_miss_the_edges": {"r²SCAN+rVV10": [-5.66, -3.79], "HSE06+D3(BJ)": [-5.86, -3.61]}}, "free_atom": {"moment_muB": {"r²SCAN+rVV10": 1.0, "rev-vdW-DF2": 1.0, "PBEsol": 1.0, "HSE06+D3(BJ)": 1.0}}, "notes_on_the_results": {"doubts": ["The search in r²SCAN+rVV10 ended with a site or path that DFT hadn't converged and that might change a barrier.", "The separate search in rev-vdW-DF2 gave a lower barrier for hopping in the easiest direction. Its saddle isn't quite r²SCAN+rVV10's, so the difference may be a missed path's, and not the functional's.", "The separate search in rev-vdW-DF2 gave a lower barrier for hopping in any other direction. Its saddle isn't quite r²SCAN+rVV10's, so the difference may be a missed path's, and not the functional's."]}, "run_times": ["r²SCAN+rVV10 relaxation of a clean slab (60 atoms): 77 s on 16 vCPUs (AMD EPYC).", "search for sites and paths on the learned potential PET-MAD-S v1.6.0 (61 atoms): 179 s on 8 vCPUs (AMD EPYC).", "r²SCAN+rVV10 single points that steer the search in the DFT code, 17 runs (61 atoms): 40 to 265 s each on 16 vCPUs (AMD EPYC, Intel Xeon).", "search for sites and paths on the learned potential PET-MAD-S v1.6.0, corrected to the DFT points so far, 29 runs (61 atoms): 198 to 1,244 s each on 8 vCPUs (AMD EPYC, Intel Xeon).", "r²SCAN+rVV10 points that settle a minimum, and its search for lower states, in the DFT code, 4 runs (61 atoms): 533 to 3,146 s each on 16 vCPUs (AMD EPYC, Intel Xeon).", "r²SCAN+rVV10 points that settle a saddle, and its search for lower states, in the DFT code, 9 runs (61 atoms): 308 to 2,395 s each on 16 vCPUs (AMD EPYC, Intel Xeon).", "r²SCAN+rVV10 single point of a clean slab, with the search for lower states, in the DFT code (60 atoms): 81 s on 16 vCPUs (AMD EPYC).", "r²SCAN+rVV10 states of a free atom in the DFT code (1 atoms): 36 s on 8 vCPUs (AMD EPYC).", "r²SCAN+rVV10 single point of a clean slab, for its band edges, in the DFT code (60 atoms): 9 s on one H200.", "r²SCAN+rVV10 single points for the adatom's vibrations in the DFT code, 2 runs (61 atoms): 343 to 542 s each on 16 vCPUs (AMD EPYC, Intel Xeon).", "rev-vdW-DF2 relaxation of a clean slab, 2 runs (60 atoms): 17 to 62 s each on 16 vCPUs (AMD EPYC).", "rev-vdW-DF2 single point of a clean slab, with the search for lower states, in the DFT code (60 atoms): 66 s on 16 vCPUs (AMD EPYC).", "rev-vdW-DF2 states of a free atom in the DFT code (1 atoms): 24 s on 8 vCPUs (AMD EPYC).", "rev-vdW-DF2 points that settle a minimum, and its search for lower states, in the DFT code, 3 runs (61 atoms): 328 to 442 s each on 16 vCPUs (AMD EPYC, Intel Xeon).", "rev-vdW-DF2 points that settle a saddle, and its search for lower states, in the DFT code, 7 runs (61 atoms): 133 to 687 s each on 16 vCPUs (AMD EPYC, Intel Xeon).", "rev-vdW-DF2 single points that steer the search in the DFT code, 11 runs (61 atoms): 32 to 136 s each on 16 vCPUs (AMD EPYC, AMD EPYC 9755, Intel Xeon, Intel Xeon 6975P-C).", "PBEsol relaxation of a clean slab, 2 runs (60 atoms): 11 to 44 s each on 16 vCPUs (AMD EPYC).", "PBEsol single point of a clean slab, with the search for lower states, in the DFT code (60 atoms): 98 s on 16 vCPUs (AMD EPYC 9755).", "PBEsol states of a free atom in the DFT code (1 atoms): 11 s on 8 vCPUs (AMD EPYC).", "PBEsol points that settle a minimum, and its search for lower states, in the DFT code, 2 runs (61 atoms): 143 to 214 s each on 16 vCPUs (AMD EPYC).", "PBEsol points that settle a saddle, and its search for lower states, in the DFT code, 6 runs (61 atoms): 126 to 556 s each on 16 vCPUs (AMD EPYC, Intel Xeon).", "PBEsol single points that steer the search in the DFT code, 10 runs (61 atoms): 44 to 91 s each on 16 vCPUs (AMD EPYC, AMD EPYC 9755, Intel Xeon).", "HSE06+D3(BJ) single point of a clean slab, with the search for lower states, in the DFT code (60 atoms): 36 s on one H100.", "HSE06+D3(BJ) states of a free atom in the DFT code (1 atoms): 23 s on 8 vCPUs (AMD EPYC).", "HSE06+D3(BJ) single point of a clean slab, for its band edges, in the DFT code (60 atoms): 9 s on one H200.", "HSE06+D3(BJ) single points, with the search for lower states, in the DFT code, 2 runs (61 atoms): 130 to 171 s each on one H100.", "rev-vdW-DF2 points that settle a saddle, and its search for lower states, in the DFT code, 2 runs (61 atoms): 38 to 49 s each on one H100.", "rev-vdW-DF2 single points that steer the search in the DFT code, 9 runs (61 atoms): 11 to 20 s each on one H100.", "PBEsol points that settle a saddle, and its search for lower states, in the DFT code, 5 runs (61 atoms): 29 to 105 s each on one H100.", "PBEsol single points that steer the search in the DFT code, 10 runs (61 atoms): 10 to 16 s each on one H100.", "PBEsol points that settle a minimum, and its search for lower states, in the DFT code (61 atoms): 52 s on one H100."]}